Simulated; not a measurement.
{"material": "W(110) on AlF₃(10−10) (rhombohedral trifluoride structure)", "family": "metal films on oxides and halides", "design": {"metal": "W(110)", "substrate": "AlF3(10-10)"}, "interface": "W(110) on AlF₃(10−10) (rhombohedral trifluoride structure)", "metal_structure": "bcc", "model": "A clean film on a clean face, at 0 K. It is strained to a common cell with at least six of its atoms to a layer, and never to a smaller one or a multiple of that, even where the two lattices match, so it usually meets the face at many different sites. The work of adhesion is the work to part them, or twice the metal's surface energy if that is less. The contact angle follows from it by the Young–Dupré equation.", "method": "r²SCAN+rVV10 with PAW at 450 eV, in the DFT code. The learned potential PET-MAD searched for the face's reconstruction and the film's placing, and DFT relaxed the lowest that it found, with the ceramic's lower half held and the film's outer layers rigid. There is no dipole correction. Each material's crystal and surface energy, and an insulator's band edges, were calculated once beforehand, and aren't among this design's timed runs.", "check_against_measurements": {"summary": "The work of adhesion was compared with published wetting, mostly read at second hand (Harding 1970, Ogino 1973, Li 1992, Gladkikh 2015, and others). Nearly all is of liquid drops, whose works were divided by 0.78, the median ratio of the liquids' measured tensions to the calculated surface energies. On 46 pairs, changes were 0.73 J/m² off, against 0.84 for predicting none, but changes of substrate alone were no better than predicting none, and Fe, Co and Ni on silica came out about 1 J/m² too low. So the least change is supported only for a change of metal. A single contact angle, fitted to all pairs, does better, at 0.60. Pairs that reacted in the laboratory were left out, though some are allowed here, such as Ti on MgO. The angle was not scored, and the height and the barrier are unchecked. Three pairs that were found later, on Y₂O₃ and BaTiO₃, were missed by 0.4 to 0.6 J/m², and leave those figures nearly as they are. Only 16 of the listed crystals were compared, so the rest are unchecked, as are films of Sb, Bi and compounds.", "properties": {"work of adhesion": {"bar": "missed, with an error in a change of 0.73 J/m² where at most 0.45 was allowed, and 73% of signs right where 80% were needed", "least_change_taken_as_resolved": "0.8 J/m²"}}, "failed": {"a work of adhesion's change between two substrates": "an error in a change of 0.68 J/m², against a bar of 0.45 and 0.60 for predicting no change"}}, "known_limit": "The work to part is the strained film's, while the metal's surface energy is the unstrained one. The contact angle, the cap on the work of adhesion and any interface energy therefore mix the two, and may be biased where the strain changes the film's area by over 5%, as it does in this cell. The size of that bias wasn't calculated.", "work_of_adhesion_J_per_m2": 0.99, "work_to_part_J_per_m2": 0.99, "work_to_part_before_sides_relax_J_per_m2": 2.22, "work_to_part_by_PET_MAD_J_per_m2": 0.51, "given_back_as_sides_relax_J_per_m2": {"film": 0.08, "ceramic": 1.15}, "contact_angle_degrees": 138, "metal_surface_energy_J_per_m2": 3.91, "ceramic_surface_energy_mean_of_both_faces_J_per_m2": 1.28, "first_layer_above_highest_ceramic_atom_angstrom": 2.11, "first_layer_to_nearest_ceramic_atom": {"W–F": {"least_angstrom": 2.17, "mean_angstrom": 2.64, "film_atoms": 16, "film_atoms_near_the_least": 7, "near_means_within_angstrom": 0.35}, "W–Al": {"least_angstrom": 2.69, "mean_angstrom": 3.22, "film_atoms": 16, "film_atoms_near_the_least": 8, "near_means_within_angstrom": 0.35}}, "in_the_top_angstrom_of_a_cell_of_the_bare_face": "2 F", "area_angstrom2": 120.0, "film_principal_strains": [0.0589, 0.002], "angle_as_laid_between_film_shortest_in_plane_bond_and_face_shortest_repeat_degrees": 16.1, "k_mesh": [3, 2, 1], "electron_barrier_with_HSE06_edges_eV": 3.61, "ceramic_HSE06_gap_on_its_mesh_eV": 10.71, "barrier_range_over_the_middle_atoms_eV": 1.34, "barrier_definition": "The bulk's HSE06 conduction edge, lined up on the electrostatic potential at the slab's middle atoms, less the slab's r²SCAN+rVV10 Fermi level. The range is the span of those atoms' line-ups. That span is between single sites of a thin, relaxed slab, and isn't the mean's error. In 173 test designs the innermost atoms alone moved the mean by at most about 0.25 eV.", "bulk_HSE06_and_r2SCAN_edges_seconds_on_16_CPUs": 45, "crystals": ["AlF₃ is indexed in R-3c, with a = 4.802 Å, c = 12.491 Å, as DFT relaxed it. It started from the Crystallography Open Database's entry 1000467, which PET-MAD relaxed first."], "structure_relaxed_by_PET_MAD": {"cell_angstrom": [[3.446, -8.964, 0.0], [13.382, 0.0, 0.0], [0.0, 0.0, 28.058]], "elements": ["F", "F", "F", "F", "F", "F", "Al", "Al", "Al", "Al", "F", "F", "F", "F", "F", "F", "F", "F", "F", "F", "F", "F", "Al", "Al", "Al", "Al", "F", "F", "F", "F", "F", "F", "F", "F", "F", "F", "F", "F", "Al", "Al", "Al", "Al", "F", "F", "F", "F", "F", "F", "F", "F", "F", "F", "F", "F", "Al", "Al", "Al", "Al", "F", "F", "F", "F", "F", "F", "F", "F", "F", "F", "F", "F", "Al", "Al", "Al", "Al", "F", "F", "F", "F", "F", "F", "F", "F", "F", "F", "F", "F", "Al", "Al", "Al", "Al", "F", "F", "F", "F", "F", "F", "W", "W", "W", "W", "W", "W", "W", "W", "W", "W", "W", "W", "W", "W", "W", "W", "W", "W", "W", "W", "W", "W", "W", "W", "W", "W", "W", "W", "W", "W", "W", "W", "W", "W", "W", "W", "W", "W", "W", "W", "W", "W", "W", "W", "W", "W", "W", "W", "W", "W", "W", "W", "W", "W", "W", "W", "W", "W", "W", "W", "W", "W", "W", "W"], "positions_angstrom": [[5.56, -7.579, 5.5], [3.837, -3.097, 5.5], [10.051, -1.867, 5.503], [11.774, -6.348, 5.503], [7.228, -4.306, 6.797], [8.951, -8.788, 6.797], [11.08, -5.927, 6.904], [9.357, -1.445, 6.904], [5.32, -8.349, 6.903], [3.597, -3.868, 6.903], [13.48, -3.166, 6.797], [15.203, -7.648, 6.797], [3.221, -5.522, 6.922], [1.498, -1.04, 6.922], [9.692, -4.95, 6.921], [7.97, -0.468, 6.921], [8.913, -2.755, 7.905], [10.636, -7.237, 7.905], [4.112, -7.672, 7.902], [2.389, -3.19, 7.902], [12.054, -5.113, 8.058], [10.331, -0.632, 8.058], [14.152, -2.316, 8.077], [15.875, -6.798, 8.077], [8.296, -4.488, 8.078], [6.573, -0.006, 8.078], [4.864, -3.817, 8.059], [6.587, -8.298, 8.059], [7.981, -6.233, 8.369], [6.258, -1.751, 8.369], [12.75, -1.231, 8.37], [14.473, -5.713, 8.37], [13.593, -3.496, 9.309], [15.316, -7.978, 9.309], [7.09, -3.987, 9.309], [8.813, -8.468, 9.309], [3.382, -5.896, 9.477], [1.659, -1.414, 9.477], [7.332, -7.47, 9.477], [5.609, -2.988, 9.477], [13.162, -5.229, 9.477], [11.439, -0.747, 9.477], [9.56, -4.562, 9.477], [7.837, -0.08, 9.477], [10.985, -2.468, 9.749], [12.708, -6.95, 9.749], [5.843, -6.496, 9.749], [4.12, -2.014, 9.749], [4.966, -4.265, 10.604], [6.669, -8.74, 10.585], [11.823, -4.722, 10.589], [10.089, -0.245, 10.584], [8.117, -6.64, 10.914], [6.407, -2.148, 10.839], [10.338, -3.735, 10.856], [12.048, -8.228, 10.837], [4.512, -5.989, 10.844], [2.762, -1.503, 10.862], [12.584, -0.858, 10.876], [14.291, -5.311, 10.906], [4.059, -7.701, 11.133], [2.398, -3.244, 11.197], [8.912, -2.697, 11.224], [10.568, -7.235, 11.103], [9.736, -4.987, 12.008], [7.956, -0.501, 11.977], [3.228, -5.51, 11.995], [1.452, -0.947, 11.998], [11.136, -2.945, 12.309], [12.738, -7.337, 12.25], [1.77, -4.537, 12.296], [3.424, -8.924, 12.264], [9.354, -6.71, 12.275], [7.5, -2.207, 12.254], [5.629, -6.122, 12.306], [3.827, -1.588, 12.308], [7.206, -4.021, 12.364], [8.809, -8.39, 12.6], [13.762, -3.419, 12.566], [15.17, -8.139, 12.443], [12.723, -1.284, 13.345], [14.472, -5.907, 13.321], [7.976, -6.228, 13.372], [6.057, -1.686, 13.197], [3.866, -8.037, 13.74], [2.522, -3.965, 13.832], [6.535, -5.196, 13.472], [4.594, -0.672, 13.616], [12.356, -3.019, 13.573], [13.9, -7.628, 13.533], [8.262, -2.36, 13.861], [10.451, -6.746, 13.716], [12.224, -4.78, 13.86], [13.189, -9.236, 13.842], [5.291, -4.031, 13.895], [3.051, 0.305, 13.806], [2.661, 0.039, 15.907], [4.267, -2.092, 16.081], [5.933, 0.057, 16.073], [5.888, -4.402, 15.984], [7.681, -2.113, 15.951], [9.318, 0.19, 15.93], [7.645, -6.548, 16.011], [9.288, -4.355, 16.054], [11.019, -2.151, 16.072], [12.652, 0.112, 15.988], [10.9, -6.695, 15.861], [12.58, -4.335, 15.964], [14.297, -2.116, 16.072], [14.373, -6.587, 16.046], [2.604, -4.374, 15.933], [4.275, -6.593, 16.001], [0.896, 0.119, 18.108], [2.581, -2.134, 18.141], [4.231, 0.12, 18.134], [4.284, -4.379, 18.15], [5.96, -2.146, 18.14], [7.611, 0.123, 18.133], [5.986, -6.623, 18.098], [7.643, -4.355, 18.133], [9.265, -2.094, 18.12], [10.941, 0.134, 18.118], [9.336, -6.619, 18.111], [10.963, -4.397, 18.121], [12.627, -2.131, 18.138], [12.67, -6.597, 18.113], [14.332, -4.367, 18.133], [16.052, -6.598, 18.13], [2.568, 0.116, 20.323], [4.266, -2.125, 20.323], [5.914, 0.116, 20.323], [5.964, -4.366, 20.323], [7.612, -2.125, 20.323], [9.259, 0.116, 20.323], [7.662, -6.607, 20.323], [9.309, -4.366, 20.323], [10.957, -2.125, 20.323], [12.605, 0.116, 20.323], [11.007, -6.607, 20.323], [12.655, -4.366, 20.323], [14.303, -2.125, 20.323], [14.353, -6.607, 20.323], [2.618, -4.366, 20.323], [4.316, -6.607, 20.323], [0.895, 0.116, 22.558], [2.593, -2.125, 22.558], [4.241, 0.116, 22.558], [4.291, -4.366, 22.558], [5.939, -2.125, 22.558], [7.587, 0.116, 22.558], [5.989, -6.607, 22.558], [7.636, -4.366, 22.558], [9.284, -2.125, 22.558], [10.932, 0.116, 22.558], [9.334, -6.607, 22.558], [10.982, -4.366, 22.558], [12.63, -2.125, 22.558], [12.68, -6.607, 22.558], [14.328, -4.366, 22.558], [16.026, -6.607, 22.558]]}, "structure_relaxed_by_DFT": {"cell_angstrom": [[3.446, -8.964, 0.0], [13.382, 0.0, 0.0], [0.0, 0.0, 28.058]], "elements": ["F", "F", "F", "F", "F", "F", "Al", "Al", "Al", "Al", "F", "F", "F", "F", "F", "F", "F", "F", "F", "F", "F", "F", "Al", "Al", "Al", "Al", "F", "F", "F", "F", "F", "F", "F", "F", "F", "F", "F", "F", "Al", "Al", "Al", "Al", "F", "F", "F", "F", "F", "F", "F", "F", "F", "F", "F", "F", "Al", "Al", "Al", "Al", "F", "F", "F", "F", "F", "F", "F", "F", "F", "F", "F", "F", "Al", "Al", "Al", "Al", "F", "F", "F", "F", "F", "F", "F", "F", "F", "F", "F", "F", "Al", "Al", "Al", "Al", "F", "F", "F", "F", "F", "F", "W", "W", "W", "W", "W", "W", "W", "W", "W", "W", "W", "W", "W", "W", "W", "W", "W", "W", "W", "W", "W", "W", "W", "W", "W", "W", "W", "W", "W", "W", "W", "W", "W", "W", "W", "W", "W", "W", "W", "W", "W", "W", "W", "W", "W", "W", "W", "W", "W", "W", "W", "W", "W", "W", "W", "W", "W", "W", "W", "W", "W", "W", "W", "W"], "positions_angstrom": [[5.56, -7.579, 5.5], [3.837, -3.097, 5.5], [10.051, -1.867, 5.503], [11.774, -6.348, 5.503], [7.228, -4.306, 6.797], [8.951, -8.788, 6.797], [11.08, -5.927, 6.904], [9.357, -1.445, 6.904], [5.32, -8.349, 6.903], [3.597, -3.868, 6.903], [13.48, -3.166, 6.797], [15.203, -7.648, 6.797], [3.221, -5.522, 6.922], [1.498, -1.04, 6.922], [9.692, -4.95, 6.921], [7.97, -0.468, 6.921], [8.913, -2.755, 7.905], [10.636, -7.237, 7.905], [4.112, -7.672, 7.902], [2.389, -3.19, 7.902], [12.054, -5.113, 8.058], [10.331, -0.632, 8.058], [14.152, -2.316, 8.077], [15.875, -6.798, 8.077], [8.296, -4.488, 8.078], [6.573, -0.006, 8.078], [4.864, -3.817, 8.059], [6.587, -8.298, 8.059], [7.981, -6.233, 8.369], [6.258, -1.751, 8.369], [12.75, -1.231, 8.37], [14.473, -5.713, 8.37], [13.593, -3.496, 9.309], [15.316, -7.978, 9.309], [7.09, -3.987, 9.309], [8.813, -8.468, 9.309], [3.382, -5.896, 9.477], [1.659, -1.414, 9.477], [7.332, -7.47, 9.477], [5.609, -2.988, 9.477], [13.162, -5.229, 9.477], [11.439, -0.747, 9.477], [9.56, -4.562, 9.477], [7.837, -0.08, 9.477], [10.985, -2.468, 9.749], [12.708, -6.95, 9.749], [5.843, -6.496, 9.749], [4.12, -2.014, 9.749], [4.963, -4.266, 10.582], [6.663, -8.743, 10.567], [11.816, -4.729, 10.567], [10.088, -0.248, 10.566], [8.12, -6.658, 10.899], [6.422, -2.162, 10.821], [10.333, -3.744, 10.872], [12.049, -8.233, 10.856], [4.512, -5.988, 10.861], [2.75, -1.501, 10.872], [12.589, -0.854, 10.845], [14.295, -5.298, 10.885], [4.048, -7.695, 11.148], [2.379, -3.235, 11.182], [8.909, -2.712, 11.23], [10.562, -7.252, 11.099], [9.725, -5.014, 11.992], [7.96, -0.519, 11.967], [3.224, -5.488, 11.973], [1.438, -0.936, 11.987], [11.149, -2.981, 12.284], [12.756, -7.34, 12.232], [1.761, -4.524, 12.302], [3.392, -8.935, 12.263], [9.346, -6.737, 12.282], [7.488, -2.226, 12.268], [5.635, -6.103, 12.289], [3.818, -1.585, 12.282], [7.21, -4.035, 12.385], [8.803, -8.416, 12.591], [13.746, -3.426, 12.559], [15.157, -8.124, 12.404], [12.674, -1.298, 13.297], [14.488, -5.889, 13.293], [7.964, -6.272, 13.372], [6.044, -1.698, 13.165], [3.814, -8.072, 13.758], [2.544, -3.945, 13.806], [6.531, -5.214, 13.521], [4.569, -0.693, 13.614], [12.337, -3.044, 13.591], [13.914, -7.602, 13.55], [8.256, -2.338, 13.864], [10.468, -6.772, 13.685], [12.229, -4.808, 13.854], [13.194, -9.212, 13.823], [5.295, -4.018, 13.879], [3.052, 0.313, 13.789], [2.637, 0.097, 15.914], [4.298, -2.074, 16.053], [5.909, 0.133, 16.068], [5.894, -4.337, 15.987], [7.723, -2.097, 15.983], [9.388, 0.161, 15.93], [7.666, -6.542, 15.984], [9.329, -4.33, 16.05], [11.068, -2.12, 16.041], [12.716, 0.122, 15.97], [10.896, -6.656, 15.875], [12.58, -4.347, 15.963], [14.306, -2.11, 16.06], [14.391, -6.577, 16.039], [2.612, -4.339, 15.944], [4.328, -6.575, 16.008], [0.917, 0.143, 18.116], [2.6, -2.11, 18.122], [4.243, 0.139, 18.118], [4.295, -4.348, 18.132], [5.977, -2.115, 18.125], [7.629, 0.15, 18.114], [6.02, -6.585, 18.085], [7.658, -4.341, 18.118], [9.29, -2.079, 18.122], [10.957, 0.154, 18.111], [9.349, -6.59, 18.11], [10.994, -4.364, 18.108], [12.646, -2.106, 18.117], [12.68, -6.586, 18.093], [14.348, -4.351, 18.124], [16.066, -6.574, 18.114], [2.586, 0.138, 20.304], [4.284, -2.103, 20.304], [5.932, 0.138, 20.304], [5.982, -4.344, 20.304], [7.63, -2.103, 20.304], [9.278, 0.138, 20.304], [7.68, -6.585, 20.304], [9.328, -4.344, 20.304], [10.976, -2.103, 20.304], [12.623, 0.138, 20.304], [11.025, -6.585, 20.304], [12.673, -4.344, 20.304], [14.321, -2.103, 20.304], [14.371, -6.585, 20.304], [2.636, -4.344, 20.304], [4.334, -6.585, 20.304], [0.914, 0.138, 22.54], [2.611, -2.103, 22.54], [4.259, 0.138, 22.54], [4.309, -4.344, 22.54], [5.957, -2.103, 22.54], [7.605, 0.138, 22.54], [6.007, -6.585, 22.54], [7.655, -4.344, 22.54], [9.303, -2.103, 22.54], [10.95, 0.138, 22.54], [9.353, -6.585, 22.54], [11.0, -4.344, 22.54], [12.648, -2.103, 22.54], [12.698, -6.585, 22.54], [14.346, -4.344, 22.54], [16.044, -6.585, 22.54]]}, "run_times": ["search of a film's placings with PET-MAD (160 atoms): 176 s on 16 vCPUs (Intel Xeon).", "r²SCAN+rVV10 relaxation of a slab, 5 runs (64 to 160 atoms): 41 to 763 s each on 16 vCPUs (AMD EPYC).", "r²SCAN+rVV10 levels of a slab (160 atoms): 128 s on 16 vCPUs (AMD EPYC)."]}